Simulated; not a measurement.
{"formula": "ZrCrZn11", "space_group": "C2/m", "property": "orbital make-up of the electronic states", "method": {"name": "r²SCAN, with Löwdin's projections of the states", "program": "our DFT code", "known_error": "In our tests on 61 crystals, our DFT code and VASP agreed within 0.05 eV on a centre and 1 point on a share nine times in ten, but another choice of orbitals often changes a share by 10 to 60% of itself, and typically moves a centre by 0.1 eV, or by 0.3 for an early metal's d and 0.7 for a metal's p."}, "notes": ["Our DFT code projects the states on free atoms' orbitals, made orthogonal by Löwdin's method, and our own script averages over energy, so counts and shares are approximate.", "A shell's centre is the mean energy of the middle 80% of its filled states, over all its element's atoms, and its marks are the means around their 10% and 90% points. Its count includes its share of the bonds, so a formally empty shell has one too.", "In our tests against measurement (in arXiv:1505.05245 and arXiv:2007.11150), r²SCAN put the d states of Zn and Cd 1.6 to 3.2 eV too high.", "Energies are from the Fermi level, and states are counted down to −17 eV. A shell may have gaps between its marks, so its centre is a mean and needn't be a level. Weight in a distant band can pull a mark far out, and the centre too.", "Densities of states are of both spins, and are converged to about 5%, except beside narrow peaks and in dips. Those at the Fermi level are averaged over about 0.1 eV, so beside a steep edge they take in its tail.", "The remaining notes are on the crystal's structure and ground state.", "r²SCAN puts the magnetic metals Cr, Fe and Co too low in energy beside many of their compounds, so one that has been made can seem unstable, most of all where that element is among its competing phases.", "r²SCAN can give a metal moments that are too large, or that the real one lacks, and can choose the wrong order."], "caution": "Some of these results are doubtful; see the notes after them.", "values": {"filled_shells": {"Zr 4d": {"electrons_per_atom": 3.8, "centre_eV": -1.87, "lower_mark_eV": -5.8, "upper_mark_eV": -0.4}, "Cr 3d": {"electrons_per_atom": 5.4, "centre_eV": -2.08, "lower_mark_eV": -4.7, "upper_mark_eV": -0.8}, "Zn 3d": {"electrons_per_atom": 10.0, "centre_eV": -7.8, "lower_mark_eV": -8.5, "upper_mark_eV": -7.2}}, "states_at_the_fermi_level_per_eV_per_atom": 0.26, "mean_states_per_eV_per_atom_in_ranges_from_the_fermi_level": {"−1.5 to 0 eV": 0.4, "−0.3 to 0 eV": 0.23, "0 to 0.3 eV": 0.29, "0 to 1.5 eV": 0.33}, "shares_at_the_fermi_level_percent": {"Zr 4d": 28, "Cr 3d": 15, "Zn 3d": 2, "the rest": 55}, "states_at_the_fermi_level_per_eV_per_atom_of_its_element": {"Zr 4d": 0.94, "Cr 3d": 0.48, "Zn 3d": 0.007}}, "structure": {"cell": {"a": 5.147, "b": 12.188, "c": 6.623, "beta": 112.05}, "sites": [["Zr", "2a", 0, 0, 0], ["Cr", "2c", 0, 0, 0.5], ["Zn", "2d", 0, 0.5, 0.5], ["Zn", "4e", 0.25, 0.25, 0], ["Zn", "8j", 0.1052, 0.3933, 0.2119], ["Zn", "8j", 0.1669, 0.1751, 0.3493]], "relaxed_in": "r²SCAN", "starting_structure": "a calculated one from the Alexandria database"}, "ground_state": {"method": "r²SCAN", "program": "our DFT code", "energy_above_hull_meV_per_atom": 57, "magnetic_order": "antiferromagnetic"}, "notes_on_the_results": {"notes": ["Within 1.5 eV of the Fermi level the density of states, per eV and atom and averaged over about 0.1 eV, is highest (0.51) at −1.20 eV. Within 1.5 eV of the Fermi level it is lowest (0.23) at −0.15 eV.", "The rest of the states lies in shells that aren't named, such as most elements' outer s, or in no orbital, as between the atoms. At the Fermi level it is so large that the named shells are a poor description. Most metals' empty p shells aren't projected on, so their neighbours' counts and shares take in part of that weight."]}, "run_times": {"this_property": ["Our DFT code, r²SCAN single point with density of states (26 atoms, 144 k-points, 968-point k-mesh for the density of states, spin-polarised): 5.8 min on 16 vCPUs (Intel Xeon)."]}}